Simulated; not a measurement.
{"formula": "Ni2RhCu3", "space_group": "P2_1/m", "property": "relaxed structure and formation energy", "method": {"name": "r²SCAN", "program": "dft", "known_error": "On magnetic metals in our tests, it missed measured formation enthalpies by 0.08 eV per atom and volumes by 2% on average. Its competing phases and elements may have used any of our builds. Put on one zero, their energies agreed within 0.13 meV per atom in nine of ten, but about one magnetic run in fifty ended in another state."}, "notes": ["A learned potential took the relaxation's first steps, and DFT finished it. No distortion of lower symmetry was looked for, except any that an order of spins or orbitals brings, so the crystal may be unstable against one.", "The hull is built from a list of measured and predicted phases of these elements, in the same method. Most of those were relaxed by a learned potential and then loosely by DFT, which in a few left the potential's cell as it was.", "In our tests the cohesive energies of 22 transition metals missed by 0.4 eV per atom on average, and a compound carries its elements' errors in proportion.", "The states at the Fermi level are averaged over about 0.1 eV.", "A label such as Ni1 counts that element's sites, in the structure's order.", "The formation energy is relative to ferromagnetic fcc Ni, fcc Rh and fcc Cu.", "Our list of phases has no other structure of this formula, so none was compared.", "The calculation leaves out spin–orbit coupling, which is strong on Rh, and can change or remove the moments, and with them the order and any gap.", "r²SCAN can give a metal moments that are too large, or that the real one lacks, and can choose the wrong order."], "values": {"formation_energy_eV_per_atom": 0.094, "energy_above_hull_meV_per_atom": 94, "cohesive_energy_eV_per_atom": 4.31, "band_gap_eV": 0.0, "states_at_fermi_level_per_eV_per_atom": 0.81, "unenhanced_sommerfeld_coefficient_mJ_per_K2_per_mol_of_atoms": 1.91, "density_g_per_cm3": 9.71, "volume_Å3_per_atom": 11.71, "magnetic_order": "ferromagnetic", "kind_of_order_is_decided_in_this_method": true, "net_moment_μB_per_formula_unit": 1.81, "dimensions_of_bonding": 3, "is_polar": false, "nearest_neighbours_Å": {"Cu–Cu": 2.41, "Ni–Cu": 2.43, "Rh–Rh": 2.54}, "neighbours": {"Ni1": "6 Cu at 2.43 to 2.57 Å, 4 Ni (2 at 2.52 and 2 at 2.54 Å) and 2 Rh at 2.56 Å [anticuboctahedron]", "Ni2": "6 Cu (3 at 2.47, 2 at 2.54 and 1 at 2.56 Å), 4 Ni (2 at 2.52 and 2 at 2.54 Å) and 2 Rh at 2.58 Å [anticuboctahedron]", "Rh": "2 Rh at 2.54 Å, 4 Ni (2 at 2.56 and 2 at 2.58 Å) and 6 Cu at 2.59 to 2.64 Å", "Cu1": "6 Cu (4 at 2.49 and 2 at 2.54 Å), 4 Ni (2 at 2.54, 1 at 2.56 and 1 at 2.57 Å) and 2 Rh at 2.61 Å [anticuboctahedron]", "Cu2": "5 Cu (1 at 2.41, 2 at 2.47 and 2 at 2.54 Å), 3 Ni (1 at 2.43 and 2 at 2.50 Å) and 3 Rh (1 at 2.63 and 2 at 2.64 Å)", "Cu3": "5 Cu (1 at 2.41, 2 at 2.49 and 2 at 2.54 Å), 5 Ni (3 at 2.47 and 2 at 2.52 Å) and 1 Rh at 2.59 Å"}, "lowest_mixture_of_other_formulas": [{"formula": "Cu", "share_of_atoms": 0.5}, {"formula": "Ni4Rh", "space_group": "I4/m", "share_of_atoms": 0.417, "formation_energy_eV_per_atom": -0.002, "structure_is_from": "Alexandria"}, {"formula": "Rh", "share_of_atoms": 0.083}], "energy_above_that_mixture_meV_per_atom": 94}, "structure": {"cell": {"a": 6.032, "b": 2.537, "c": 9.349, "beta": 100.8}, "sites": [["Ni", "2e", 0.033, 0.25, 0.1183], ["Ni", "2e", 0.6408, 0.25, 0.4423], ["Rh", "2e", 0.2729, 0.25, 0.7812], ["Cu", "2e", 0.0446, 0.25, 0.3943], ["Cu", "2e", 0.6584, 0.25, 0.9665], ["Cu", "2e", 0.6682, 0.25, 0.7097]], "relaxed_in": "r²SCAN", "before_relaxation": {"source": "a calculated one from the Alexandria database", "space_group": "P2_1/m", "cell": {"a": 6.113, "b": 2.568, "c": 9.463, "beta": 100.8}, "sites": [["Ni", "2e", 0.0332, 0.25, 0.1183], ["Ni", "2e", 0.6411, 0.25, 0.4419], ["Rh", "2e", 0.2734, 0.25, 0.7808], ["Cu", "2e", 0.0443, 0.25, 0.3941], ["Cu", "2e", 0.6588, 0.25, 0.967], ["Cu", "2e", 0.6685, 0.25, 0.71]]}}, "run_times": {"relaxation_and_ground_state": ["The learned potential PET-OMat, first guess at the structure, which DFT may not use (12 atoms): 9 s on 4 vCPUs (AMD EPYC).", "r²SCAN single point, 2 runs (12 atoms): 16 s (240 k-points, light settings) and 21 s (60 k-points, spin-polarised) on 4 vCPUs (AMD EPYC).", "r²SCAN single point, 24 runs (spin-polarised): from 11 s (12 atoms, 240 k-points, light settings) to 2.9 min (24 atoms, 312 k-points) on 16 vCPUs, summing to 20 min.", "r²SCAN relaxation, 2 runs (spin-polarised): 35 s (12 atoms, 264 k-points, 5 steps) and 3.5 min (24 atoms, 312 k-points, 4 steps) on 16 vCPUs (Intel Xeon).", "r²SCAN single point, 7 runs (spin-polarised, light settings): from 1.9 min (24 atoms, 120 k-points) to 8.4 min (12 atoms, 240 k-points) on 16 vCPUs (Intel Xeon), summing to 32 min.", "r²SCAN single point, 7 runs (24 atoms, 120 k-points, spin-polarised, light settings): 4.0 to 11 min each on 32 vCPUs (Intel Xeon), summing to 64 min.", "r²SCAN single point, with its SCF unconverged, 6 runs (24 atoms, 120 k-points, spin-polarised, light settings): 5.1 to 10 min each on 16 vCPUs (Intel Xeon), summing to 44 min.", "r²SCAN single point with band energies, 2 runs (12 atoms, 624 k-points, spin-polarised): 80 s (bands at 211 k-points) and 1.8 min (bands at 210 k-points) on 16 vCPUs (Intel Xeon).", "Together these used 61 vCPU-hours."]}}